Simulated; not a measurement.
{"formula": "FeZn", "space_group": "Pmma", "property": "magnetic ground state among collinear orders", "method": {"name": "r²SCAN", "program": "dft", "known_error": "On metals of V to Ni other than oxides and halides in our tests, it told rightly whether a magnet has a net moment or is an antiferromagnet in 82 of 96, made strong magnets' net moments 14% too large on average, and gave moments to 13 of 22 that have no magnetic order. Its competing phases and elements may have used any of our builds. Put on one zero, their energies agreed within 0.13 meV per atom in nine of ten, but about one magnetic run in fifty ended in another state."}, "notes": ["The moments are spins alone, and a site's is that within a sphere whose radius is about 0.4 of its atom's shortest bond.", "r²SCAN puts the magnetic metals Cr, Fe and Co too low in energy beside many of their compounds, so one that has been made can seem unstable, most of all where that element is among its competing phases.", "Plain r²SCAN's moments in the antiferromagnetic metals that we tested were about right where the measured ones are large, but 1 to 2 μB too high where those are about 2 μB or less. Plain r²SCAN also gives moments, small or large, to many metals that have no magnetic order."], "caution": "Some of these results are doubtful; see the notes after them.", "values": {"magnetic_order": "antiferromagnetic", "kind_of_order_is_decided_in_this_method": true, "net_moment_μB_per_formula_unit": 0.0, "site_moments_μB": {"Fe": [2.72, -2.72], "Zn": [0.03, -0.03]}, "list_of_orders": [{"order": "the ground state's order (spins opposed in none of the Fe–Fe pairs at 2.49 Å, none at 2.59 Å, all at 3.91 Å and all at 4.64 Å)", "energy_meV_per_magnetic_atom": -7.8}, {"order": "parallel spins", "energy_meV_per_magnetic_atom": 0}, {"order": "spins opposed in none of the Fe–Fe pairs at 2.49 Å, half at 2.59 Å, none at 3.91 Å and none at 4.64 Å", "energy_meV_per_magnetic_atom": 88}, {"order": "spins opposed in half of the Fe–Fe pairs at 2.49 Å, none at 2.59 Å, half at 3.91 Å and none at 4.64 Å", "energy_meV_per_magnetic_atom": 141}, {"order": "spins opposed in all of the Fe–Fe pairs at 2.49 Å, none at 2.59 Å, all at 3.91 Å and none at 4.64 Å", "energy_meV_per_magnetic_atom": 324}]}, "structure": {"cell": {"a": 4.207, "b": 2.584, "c": 4.638}, "sites": [["Fe", "2e", 0.25, 0, 0.1457], ["Zn", "2f", 0.25, 0.5, 0.6595]], "relaxed_in": "r²SCAN", "starting_structure": "a calculated one from the Open Quantum Materials Database"}, "ground_state": {"method": "r²SCAN", "program": "dft", "energy_above_hull_meV_per_atom": 18}, "notes_on_the_results": {"notes": ["By their coarse meshes of k-points, the list's energies can be several meV off.", "Another structure of this formula, one from the Materials Project in space group P4/mmm, lies 8 meV per atom below the crystal.", "Spins are parallel out to 3.60 Å, and opposed in all of the Fe–Fe pairs at 3.90 Å and in none at 4.21 Å. The spins form (001) layers 1.4 to 3.3 Å apart, two up and two down.", "This is the lowest state found from 14 collinear starts. The list's distances and energies, per Fe, are from rougher runs with fewer k-points, on the structure relaxed from parallel spins. With the two compared states relaxed and with the full k-points, this state lies 9.7 meV per Fe below parallel spins. The list leaves out further states, from +149 up."]}}